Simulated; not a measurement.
{"formula": "Sr2Au4Ga3Sb", "space_group": "P-4m2", "property": "plasma frequency and Fermi velocity", "method": {"name": "r²SCAN", "program": "The DFT code and BoltzTraP2 26.3.1", "known_error": "In our tests on 28 metals, its plasma frequencies missed the measured ones by 13% in the median and were mostly too high, most of all in the magnets Fe and FeSn, at 1.7 and 2.6 times the measured."}, "notes": ["BoltzTraP2 interpolated the bands from 1470 irreducible k-points. The sums over the Fermi surface are at 300 K, without spin–orbit coupling. The plasma frequency is Drude's, unscreened. All electrons are taken to have one mean free path λ, which isn't calculated. Correlations that make electrons heavier are left out."], "values": {"plasma_frequency_eV": 4.63, "rms_fermi_velocity_1e5_m_per_s": 6.33, "resistivity_times_mean_free_path_1e-16_ohm_m2": 15.7, "lowest_plasma_frequency_eV": 2.95, "highest_plasma_frequency_eV": 5.27, "resistivity_times_mean_free_path_along_best_axis_1e-16_ohm_m2": 12.0, "resistivity_times_mean_free_path_along_worst_axis_1e-16_ohm_m2": 41.1}, "structure": {"cell": {"a": 4.578, "c": 10.741}, "sites": [["Sr", "2g", 0, 0.5, 0.2418], ["Au", "1a", 0, 0, 0], ["Au", "1b", 0.5, 0.5, 0], ["Au", "2g", 0, 0.5, 0.6478], ["Ga", "1c", 0.5, 0.5, 0.5], ["Ga", "2g", 0, 0.5, 0.8833], ["Sb", "1d", 0, 0, 0.5]], "relaxed_in": "r²SCAN", "starting_structure": "a calculated one from the Alexandria database"}, "ground_state": {"method": "r²SCAN", "program": "dft", "energy_above_hull_meV_per_atom": 63, "magnetic_order": "none"}, "notes_on_the_results": {"notes": ["The plasma frequency is 5.27 eV in the ab plane and 2.95 along c, with a root mean square of 4.63. On their own k-mesh, these sums have 0.46 states per eV and atom at the Fermi level.", "The resistivity times λ is 12.0 × 10⁻¹⁶ Ω m² in the ab plane and 41.1 along c, with a harmonic mean of 15.7."]}, "run_times": {"this_property": ["r²SCAN single point with band energies (10 atoms, 196 k-points, bands at 40 k-points): 52 s on 4 vCPUs (Intel Xeon).", "r²SCAN single point with band energies, 9 runs (10 atoms, 196 k-points): from 18 s (bands at 594 k-points) to 99 s (bands at 320 k-points) on 16 vCPUs, summing to 7.0 min.", "BoltzTraP2, band interpolation and Boltzmann transport, 5 runs (10 atoms): from 5 s (5 bands, 40 irreducible k-points) to 17 s (6 bands, 1,470 irreducible k-points) on 4 vCPUs (AMD EPYC), summing to 42 s.", "Together these used 2.0 vCPU-hours."]}}